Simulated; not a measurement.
{"subject": "A step of wet etching: the Al–O bond of AlCl₂(H₂O)–OAl(OH)₂(H₂O), attacked in water by OH⁻, with 3 further water molecules", "context": "The cluster is a free molecule that stands for one site of Al₂O₃, with no lattice to hold it. A metal starts with at most four neighbours here, fewer than it has in many solids, and so may react far more easily than its film. Its levels include its uptake of water, which is taken to be fast, so they aren't like for like with a nonmetal's. It can take up only the case's own few waters, which it shares with any second metal, so it may still have too few. The etchant is met in TMAH, KOH and ammonia baths. Clusters and etchants are crossed systematically, so this needn't be a workable etch, and one step's rate isn't a film's etch rate.", "cluster_smiles": "[OH][Al]([OH])(<-[OH2])[O:2][Al:1](<-[OH2])([Cl])[Cl]", "etchant_smiles": "[OH-:3]", "numbered_atoms": "1 is the centre, 2 leaves it, and 3 or an atom like it attacks. Protons on N, O, S and halogens are free to move, so the names are of the starting forms.", "total_charge": -1, "method": {"search": "A learned potential (OrbMol-v2), with a correction for the solvent that we fitted to DFT, searched at random for the complexes, intermediates and saddles, with protons passing directly or by way of the other molecules. It kept only paths on which the named etchant breaks the named bond, though a water may bind the centre too, and which leave the cluster's other bonds whole. So an attack by another of the molecules, on another bond or on a capping group may be faster. It also left out structures with a further bridge to a metal, which can be much lower. Most of that search ran on a quicker network that we taught to copy the potential, which then refined the lowest. A second search tried more of the waters on each metal, and other ways of sharing them and their protons, at the minima and saddles of the likelier paths, and a third did so again at those that then seemed to decide the barrier. DFT converged those that seemed clearly lower, and ωB97M-V chose among them. B3LYP-D4 binds each of a metal's ligands about 10 kJ/mol more weakly than ωB97M-V. That, and its liking for H₃O⁺, were then allowed for in choosing those forms, the paths and the side wells. All structures are closed shells, so no path by way of radicals, or of the solid's own electrons and holes, was searched.", "structures_and_vibrations": "B3LYP-D4 in PySCF, in a C-PCM continuum of water with SMD's radii (but at least 2 Å for metals), then converged the lowest candidates, followed each saddle downhill to both its ends by relaxations in short steps, and gave the vibrations, by differences of its forces. Its basis is def2-SVP on H to F, and def2-TZVP on heavier atoms without the main groups' f functions, with diffuse functions on N, chalcogens and halogens. Every structure, vibration and energy here is from DFT or beyond. ", "energies": "Final energies are single points by PySCF, in the def2-TZVPD basis with density fitting, in SMD's continuum of water at 25 °C, with SMD18's radii for Br and I and at least 2 Å for each metal. Elements past Kr have def2's scalar-relativistic core potentials, and there is no other relativity, no spin–orbit coupling and no counterpoise correction. The second continuum is C-PCM, with 1.2 times the van der Waals radii (1.32 Å for H, and at least 2.4 Å for metals) and no surface tensions. The values in a vacuum are on the same structures. There most ions with two or more negative charges don't bind their last electrons, which only the basis holds in. CCSD(T) is a composite estimate of its basis limit in a vacuum, with ωB97M-V's solvation energy added: Hartree–Fock in quadruple zeta, MP2's correlation extrapolated from triple and quadruple zeta (both by PySCF), and Psi4's DLPNO-CCSD(T) less its local MP2 in triple zeta, with its normal cut-offs, but for a tight one on pairs and looser ones on triples. The bases are jun-cc-pV(n+d)Z for H, B to F and Al to Cl, cc-pwCVnZ for the d block, and aug-cc-pwCVnZ less its highest diffuse shell for the heavier p block, with core potentials from Cu on. The d block's outer cores and the heavier p block's d shells are correlated, and other cores are frozen. On 14 small reactions of ours, the local approximation was 0.014 eV (0.6% of their mean size) from canonical CCSD(T) on average, and at most 0.04 eV (3%), and bound every complex a little too weakly.", "charges_and_bond_orders": "Charges, Wiberg's bond orders (both in intrinsic atomic orbitals) and frontier levels are ωB97M-V's in SMD. Atoms are numbered by their lines in that point's own structure, and angles are in degrees.", "free_energies": "A free energy adds to each method's energy the zero-point and thermal terms of a rigid rotor and harmonic oscillator, with Grimme's free-rotor entropy for soft modes, at 1 mol/L. Each state is the lowest arrangement that was found for it, with no symmetry number or entropy of conformers, so values are for one bond. Changes of conformer and of hydrogen bonds, the moves of protons away from an intermediate's centre or within the reactants' and products' complexes, and a metal's uptake of water are all taken to be fast.", "barriers_and_rates": "The barrier is the largest rise in free energy along the path, from the separate reactants, their complex, or any intermediate that is reached before that rise's top. B3LYP-D4, with estimated thermal terms, judges which minima off the path are so reached. But where such a minimum seemed deep enough to raise the barrier, and its way in lay within about 30 kJ/mol of that top, ωB97M-V at 25 °C settles it for all methods. Every method's barrier is along the path that is lowest by ωB97M-V, which needn't be its own lowest. Rates are Eyring's, with no tunnelling or recrossing. The continuum is that of pure water at 25 °C at every temperature, which is a rough stand-in for a hot or concentrated bath, and its own entropy is counted in the energy. Bringing molecules together costs a gas's entropy here, so a barrier from the separate reactants probably grows too fast with temperature, by roughly 15 kJ/mol in 100 K, and these rates give no reliable activation energy."}, "known_errors": "These calculations missed their check against measurements, in every method. On 31 measured rates of molecules in water, ωB97M-V's barriers are 13 kJ/mol (17%) off on average, which is over a hundredfold in rate. It orders 49 of 53 clearly different pairs of molecules' rates rightly, but its differences are about as far off as the measured ones are large. Against 19 etch rates of Si, Ge and their compounds, each taken as one site's barrier, it's 27 kJ/mol (30%) off, and orders only 16 of 21 clear pairs rightly, so it doesn't predict selectivities. Its 22 activation energies are 30 kJ/mol (51%) too low on average. No molecule tested an oxidation, fluoride's attack on Si, or any bond of Si or Ge but Si–O, and nothing tested HfO₂, ZrO₂, a low-k film or any III–V compound but AlN. For metals, ωB97M-V's barriers are 15 kJ/mol (29%) too low on average for eight exchanges on dissolved Al and Ga. Against nine etch rates of metals' oxides they are 44 (54%) too low, and order only 8 of 14 clear pairs rightly. Water's own path also runs in such a bath, so a barrier above water's doesn't mean that this etchant slows the step. In our own tests, three new searches in place of the one, with an earlier and less thorough way of following them up, moved 102 barriers by 4 kJ/mol (6%) on average, 13 of them by over 10, and by at most 26. Converging and vibrating the structures again in a triple-zeta basis on every atom moved 21 smaller cases' barriers by 1.2 kJ/mol (1.4%) on average, and by at most 4. The forces leave out the grid's response. Adding it, on a finer grid, moved 34 structures' free energies by 0.3 kJ/mol on average (0.4% of a typical barrier), and by at most 3.", "separate_reactants": {"about": "The zero of every level is the cluster alone at 1 mol/L, and the etchant together with its waters at 1 mol/L, each in the continuum. The cluster's form has OH(Al) and OH(Al)(Al) in place of the named form's O(Al)(Al) and OH₂(Al), since none was found that is clearly lower by ωB97M-V. Its metal has taken up no more water there, so the other levels include any that it then binds.", "cluster": {"centre": "Al6", "centre's_charge": 1.28, "centre's_neighbours": [{"atoms": "Al6–O5", "group": "OH(Al), which leaves", "length_ang": 1.819, "bond_order": 0.43, "charge": -0.89, "hydrogen_bonds_accepted": 0}, {"atoms": "Al6–O7", "group": "OH", "length_ang": 1.75, "bond_order": 0.56, "charge": -0.91, "hydrogen_bonds_accepted": 1, "angle_from_the_leaving_atom": 100}, {"atoms": "Al6–Cl8", "group": "Cl", "length_ang": 2.155, "bond_order": 0.81, "charge": -0.46, "hydrogen_bonds_accepted": 0, "angle_from_the_leaving_atom": 110}, {"atoms": "Al6–Cl9", "group": "Cl", "length_ang": 2.153, "bond_order": 0.81, "charge": -0.46, "hydrogen_bonds_accepted": 0, "angle_from_the_leaving_atom": 108}], "highest_filled_eV": -10.762, "lowest_empty_eV": 0.358, "imaginary_modes_counted_as_real_per_cm": ["12i"]}, "etchant_with_its_waters": {"molecules": "OH⁻ + 3 H₂O", "highest_filled_eV": -9.85}}, "mechanism": "hydrolysis, in which the metal's uptake of water isn't counted as a step of its own", "lowest_path_found": [{"point": "the reactants' complex", "molecules": "Al₂H₉O₇Cl₂⁻ + 2 H₂O", "free_energy_at_25_C_kJ_per_mol": {"ωB97M-V": -77.5, "PBE0-D3(BJ)": -61.1, "r²SCAN-D4": -72.5, "LC-ωPBE-D3(BJ)": -63.7, "ωB97M-V in C-PCM": -117.9}, "energy_without_thermal_terms_by_ωB97M-V_kJ_per_mol": -166.8, "centre": "Al6", "centre's_charge": 1.21, "centre's_neighbours": [{"atoms": "Al6–O5", "group": "OH(Al), which leaves", "length_ang": 1.918, "bond_order": 0.37, "charge": -0.89, "hydrogen_bonds_accepted": 0}, {"atoms": "Al6–O7", "group": "OH", "length_ang": 1.824, "bond_order": 0.5, "charge": -0.94, "hydrogen_bonds_accepted": 1, "angle_from_the_leaving_atom": 173}, {"atoms": "Al6–Cl8", "group": "Cl", "length_ang": 2.37, "bond_order": 0.58, "charge": -0.6, "hydrogen_bonds_accepted": 0, "angle_from_the_leaving_atom": 89}, {"atoms": "Al6–Cl9", "group": "Cl", "length_ang": 2.372, "bond_order": 0.58, "charge": -0.61, "hydrogen_bonds_accepted": 0, "angle_from_the_leaving_atom": 90}, {"atoms": "Al6–O12", "group": "OH₂", "length_ang": 1.971, "bond_order": 0.34, "charge": -0.73, "hydrogen_bonds_accepted": 0, "angle_from_the_leaving_atom": 88}, {"atoms": "Al6–O13", "group": "OH₂", "length_ang": 2.004, "bond_order": 0.32, "charge": -0.73, "hydrogen_bonds_accepted": 0, "angle_from_the_leaving_atom": 84}]}, {"point": "saddle 1", "what": "Between the two ends of its descents, Al6–O5 breaks.", "unstable_mode_per_cm": "102i", "that_mode_mostly_changes": ["O5–Al6"], "free_energy_at_25_C_kJ_per_mol": {"ωB97M-V": -47.6, "PBE0-D3(BJ)": -45.2, "r²SCAN-D4": -49.4, "LC-ωPBE-D3(BJ)": -39.7, "ωB97M-V in C-PCM": -80.4}, "energy_without_thermal_terms_by_ωB97M-V_kJ_per_mol": -128.2, "centre": "Al6", "centre's_charge": 1.21, "centre's_neighbours": [{"atoms": "Al6–O5", "group": "OH(Al), which leaves", "length_ang": 2.649, "bond_order": 0.13, "charge": -0.93, "hydrogen_bonds_accepted": 0}, {"atoms": "Al6–O7", "group": "OH", "length_ang": 1.773, "bond_order": 0.54, "charge": -0.92, "hydrogen_bonds_accepted": 1, "angle_from_the_leaving_atom": 79}, {"atoms": "Al6–Cl8", "group": "Cl", "length_ang": 2.192, "bond_order": 0.75, "charge": -0.5, "hydrogen_bonds_accepted": 0, "angle_from_the_leaving_atom": 82}, {"atoms": "Al6–Cl9", "group": "Cl", "length_ang": 2.231, "bond_order": 0.71, "charge": -0.53, "hydrogen_bonds_accepted": 0, "angle_from_the_leaving_atom": 174}, {"atoms": "Al6–O12", "group": "OH", "length_ang": 1.76, "bond_order": 0.57, "charge": -0.95, "hydrogen_bonds_accepted": 1, "angle_from_the_leaving_atom": 74}]}, {"point": "the products' complex", "molecules": "AlH₇O₄Cl₂ + AlH₄O₄⁻ + H₂O", "free_energy_at_25_C_kJ_per_mol": {"ωB97M-V": -71.9, "PBE0-D3(BJ)": -59.3, "r²SCAN-D4": -71.2, "LC-ωPBE-D3(BJ)": -60.8, "ωB97M-V in C-PCM": -109.2}, "energy_without_thermal_terms_by_ωB97M-V_kJ_per_mol": -156.4, "centre": "Al6", "centre's_charge": 1.22, "centre's_neighbours": [{"atoms": "Al6–O5", "group": "OH(Al), which leaves", "length_ang": 4.016, "bond_order": 0, "charge": -0.93, "hydrogen_bonds_accepted": 1}, {"atoms": "Al6–O7", "group": "OH₂", "length_ang": 1.951, "bond_order": 0.35, "charge": -0.73, "hydrogen_bonds_accepted": 0}, {"atoms": "Al6–Cl8", "group": "Cl", "length_ang": 2.363, "bond_order": 0.58, "charge": -0.6, "hydrogen_bonds_accepted": 0}, {"atoms": "Al6–Cl9", "group": "Cl", "length_ang": 2.389, "bond_order": 0.56, "charge": -0.61, "hydrogen_bonds_accepted": 0}, {"atoms": "Al6–O10", "group": "OH₂", "length_ang": 1.943, "bond_order": 0.36, "charge": -0.72, "hydrogen_bonds_accepted": 0}, {"atoms": "Al6–O12", "group": "OH", "length_ang": 1.824, "bond_order": 0.5, "charge": -0.95, "hydrogen_bonds_accepted": 1}, {"atoms": "Al6–O13", "group": "OH₂", "length_ang": 1.954, "bond_order": 0.35, "charge": -0.74, "hydrogen_bonds_accepted": 0}]}], "barrier": {"at_25_C_kJ_per_mol": {"ωB97M-V": 29.9, "PBE0-D3(BJ)": 16.0, "r²SCAN-D4": 23.1, "LC-ωPBE-D3(BJ)": 24.0, "ωB97M-V in C-PCM": 37.5}, "range_over_the_methods_kJ_per_mol": 21.5, "that_range_as_percent_of_ωB97M-V's_barrier": 72, "by_ωB97M-V_it_runs": "from the reactants' complex to saddle 1", "its_parts_by_ωB97M-V_kJ_per_mol": {"energy_in_a_vacuum": -21.3, "the_continuum": 59.9, "zero_point_energy": -6.8, "thermal_enthalpy": -0.3, "minus_T_times_entropy": -1.7}, "the_same_rise_by_the_structures'_B3LYP-D4_kJ_per_mol": 15.3}, "rates": [{"celsius": 25, "barrier_by_ωB97M-V_kJ_per_mol": 29.9, "log10_of_the_rate_per_second_with_1_mol_per_L_of_etchant": {"ωB97M-V": 7.6, "PBE0-D3(BJ)": 10.0, "r²SCAN-D4": 8.8, "LC-ωPBE-D3(BJ)": 8.6, "ωB97M-V in C-PCM": 6.2}}, {"celsius": 80, "barrier_by_ωB97M-V_kJ_per_mol": 30.0, "log10_of_the_rate_per_second_with_1_mol_per_L_of_etchant": {"ωB97M-V": 8.4, "PBE0-D3(BJ)": 10.5, "r²SCAN-D4": 9.4, "LC-ωPBE-D3(BJ)": 9.3, "ωB97M-V in C-PCM": 7.3}}], "net_reaction": {"about": "That bond's reaction with the neutral reagent, between separate molecules in the continuum with no explicit water, each at 1 mol/L but for water, which is pure. The form of [OH][Al]([OH])(<-[OH2])[O][Al](<-[OH2])([Cl])[Cl] that is used has OH(Al) and OH(Al)(Al) in place of the named form's O(Al)(Al) and OH₂(Al), since none was found that is clearly lower by ωB97M-V. Against eight measured equilibria, ωB97M-V's net reactions are 28 kJ/mol (109%) too favourable for the four in which HF replaces a borate's OH, and 6 (47%) off on average for the rest.", "smiles": "O + [OH][Al]([OH])(<-[OH2])[O][Al](<-[OH2])([Cl])[Cl] >> [OH][Al](<-[OH2])([Cl])[Cl] + [OH][Al]([OH])([OH])<-[OH2]", "free_energy_at_25_C_kJ_per_mol": {"ωB97M-V": 37.5, "PBE0-D3(BJ)": 44.5, "r²SCAN-D4": 43.0, "LC-ωPBE-D3(BJ)": 42.1, "CCSD(T)": 37.1, "ωB97M-V in C-PCM": 46.5}, "energy_without_thermal_terms_by_ωB97M-V_kJ_per_mol": 65.6}, "starts_in_the_search": 12832, "series": ["MCl₂(H₂O)–OM(OH)₂(H₂O), in which what changes is the element M", "AlCl₂(H₂O)–OAl(OH)₂(H₂O) with each etchant"], "structures_ang": {"the separate cluster": ["O -2.290 -1.259 1.326", "Al -0.716 -0.586 1.120", "O -0.046 -0.225 2.669", "O 0.404 -1.656 0.121", "O -0.722 0.831 -0.040", "Al 0.448 1.395 -1.314", "O 1.242 -0.122 -1.676", "Cl 1.769 2.876 -0.476", "Cl -0.681 2.215 -2.953", "H -2.800 -1.521 0.548", "H 0.825 0.193 2.715", "H 0.880 -1.161 -0.658", "H 1.033 -2.251 0.562", "H 2.134 -0.154 -2.049", "H -1.479 1.426 0.107"], "the reactants' complex": ["O 0.824 -1.088 2.503", "Al 0.659 -2.223 1.157", "O -1.049 -2.223 0.703", "O 1.467 -3.757 1.311", "O 1.391 -1.417 -0.285", "Al 1.034 0.306 -1.048", "O 0.494 1.921 -1.703", "Cl 3.297 0.900 -0.672", "Cl 1.527 -0.553 -3.204", "O -1.819 2.063 1.212", "O -2.093 2.063 -1.469", "O 0.587 0.942 0.763", "O -0.840 -0.392 -1.193", "H 1.649 -1.100 3.007", "H -1.708 -2.110 1.402", "H 1.259 -4.319 2.069", "H -0.303 1.362 0.920", "H 0.828 2.079 -2.595", "H 2.200 -1.805 -0.646", "H -1.731 2.950 1.592", "H -1.106 2.150 -1.672", "H -2.580 2.490 -2.188", "H 0.728 0.304 1.517", "H -2.080 2.207 0.270", "H -1.533 0.298 -1.263", "H -1.101 -1.049 -0.485"], "saddle 1": ["O -0.413 0.416 -1.453", "Al 0.430 1.845 -0.677", "O 0.183 3.309 -1.597", "O 2.133 1.417 -0.705", "O -0.353 1.824 0.893", "Al -2.122 0.023 1.694", "O -2.509 0.136 -0.032", "Cl -2.857 1.723 2.866", "Cl -3.432 -1.657 2.357", "O 0.750 -1.881 -1.607", "O 0.084 -2.873 0.851", "O -0.541 -0.601 2.152", "O 3.295 -0.901 -1.346", "H 0.064 -0.485 -1.539", "H -0.672 3.752 -1.511", "H 2.779 2.131 -0.629", "H -0.728 -3.402 0.833", "H -3.194 -0.466 -0.355", "H -0.442 2.636 1.408", "H -1.300 0.238 -0.968", "H -0.160 -2.046 1.352", "H 0.511 -2.296 -0.739", "H 0.126 0.063 1.909", "H 1.709 -1.652 -1.525", "H 3.752 -1.232 -0.558", "H 2.909 -0.022 -1.073"], "the products' complex": ["O 4.227 0.513 -0.791", "Al 2.537 0.199 -0.466", "O 1.397 0.967 -1.590", "O 1.975 0.681 1.144", "O 2.226 -1.542 -0.588", "Al -1.654 -0.916 0.243", "O -0.908 -0.145 -1.387", "Cl -2.390 -1.997 2.211", "Cl -2.680 -2.508 -1.214", "O -0.095 -2.070 0.366", "O -2.254 2.595 0.997", "O -3.067 0.235 0.200", "O -0.619 0.406 1.242", "H 4.527 1.432 -0.792", "H 1.340 1.932 -1.605", "H 2.436 0.335 1.920", "H -2.070 3.140 0.217", "H -1.024 -0.702 -2.173", "H 2.398 -1.989 -1.428", "H 0.003 0.316 -1.457", "H -2.705 1.768 0.642", "H 0.036 -2.484 1.232", "H -3.845 -0.102 0.663", "H 0.824 -1.864 -0.035", "H 0.388 0.485 1.223", "H -1.000 1.315 1.226"]}, "run_times": ["search by a learned potential (OrbMol-v2) plus a model of solvation (26 atoms): 584 s on 32 vCPUs (Intel Xeon).", "convergence of saddles, with the descents to their ends, by B3LYP-D4 in C-PCM water, in PySCF (26 atoms): 807 s on 16 vCPUs (AMD EPYC).", "relaxation of the lowest candidates by B3LYP-D4 in C-PCM water, in PySCF, 4 runs (26 atoms): 287 to 431 s each on 16 vCPUs (AMD EPYC, Intel Xeon).", "search by a learned potential (OrbMol-v2) plus a model of solvation, 7 runs (11 to 26 atoms): 82 to 1,040 s each on 16 vCPUs (AMD EPYC, Intel Xeon).", "vibrations by B3LYP-D4 in C-PCM water, in PySCF, 5 runs (26 atoms): 567 to 932 s each on 32 vCPUs (AMD EPYC).", "def2-TZVPD single points in PySCF, in four functionals in SMD water, and in ωB97M-V also in C-PCM and a vacuum, 5 runs (26 atoms): 527 to 752 s each on 8 vCPUs (AMD EPYC, Intel Xeon).", "relaxation of the lowest candidates by B3LYP-D4 in C-PCM water, in PySCF, 2 runs (15 atoms): 186 to 209 s each on 8 vCPUs (AMD EPYC).", "vibrations by B3LYP-D4 in C-PCM water, in PySCF, 2 runs (15 atoms): 258 to 293 s each on 16 vCPUs (AMD EPYC).", "def2-TZVPD single points in PySCF, in four functionals in SMD water, and in ωB97M-V also in C-PCM and a vacuum, 6 runs (3 to 15 atoms): 18 to 371 s each on 4 vCPUs (AMD EPYC).", "relaxation of the lowest candidates by B3LYP-D4 in C-PCM water, in PySCF, 4 runs (3 to 11 atoms): 17 to 145 s each on 4 vCPUs (AMD EPYC).", "vibrations by B3LYP-D4 in C-PCM water, in PySCF, 4 runs (3 to 11 atoms): 7 to 184 s each on 4 vCPUs (AMD EPYC).", "search by a learned potential (OrbMol-v2) plus a model of solvation, 3 runs (3 to 10 atoms): 10 to 229 s each on 4 vCPUs (AMD EPYC)."]}